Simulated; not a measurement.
{"formula": "Sc2ZrPd4Ge4", "space_group": "Immm", "property": "orbital make-up of the electronic states", "method": {"name": "r²SCAN, with Löwdin's projections of the states", "program": "our DFT code", "known_error": "In our tests on 61 crystals, our DFT code and VASP agreed within 0.05 eV on a centre and 1 point on a share nine times in ten, but another choice of orbitals often changes a share by 10 to 60% of itself, and typically moves a centre by 0.1 eV, or by 0.3 for an early metal's d and 0.7 for a metal's p."}, "notes": ["Our DFT code projects the states on free atoms' orbitals, made orthogonal by Löwdin's method, and our own script averages over energy, so counts and shares are approximate.", "A shell's centre is the mean energy of the middle 80% of its filled states, over all its element's atoms, and its marks are the means around their 10% and 90% points. Its count includes its share of the bonds, so a formally empty shell has one too.", "Energies are from the Fermi level, and states are counted down to −12 eV, or −17 for Sc 3d, Zr 4d, Ge 4s and Ge 4p. A shell may have gaps between its marks, so its centre is a mean and needn't be a level. Weight in a distant band can pull a mark far out, and the centre too.", "Densities of states are of both spins, and are converged to about 5%, except beside narrow peaks and in dips. Those at the Fermi level are averaged over about 0.1 eV, so beside a steep edge they take in its tail.", "The rest of the states lies in shells that aren't named, such as most elements' outer s, or in no orbital, as between the atoms. Most metals' empty p shells aren't projected on, so their neighbours' counts and shares take in part of that weight.", "The d shell of Sc is wide enough to take in part of the neighbours' states, so its weight in the filled states and at the Fermi level can be too high."], "values": {"filled_shells": {"Sc 3d": {"electrons_per_atom": 1.8, "centre_eV": -2.17, "lower_mark_eV": -6.7, "upper_mark_eV": -0.3}, "Zr 4d": {"electrons_per_atom": 3.0, "centre_eV": -2.05, "lower_mark_eV": -6.1, "upper_mark_eV": -0.3}, "Pd 4d": {"electrons_per_atom": 9.2, "centre_eV": -3.8, "lower_mark_eV": -5.4, "upper_mark_eV": -2.0}, "Ge 4s": {"electrons_per_atom": 1.4, "centre_eV": -9.25, "lower_mark_eV": -10.6, "upper_mark_eV": -4.0}, "Ge 4p": {"electrons_per_atom": 3.1, "centre_eV": -3.35, "lower_mark_eV": -5.9, "upper_mark_eV": -0.7}}, "states_at_the_fermi_level_per_eV_per_atom": 0.6, "mean_states_per_eV_per_atom_in_ranges_from_the_fermi_level": {"−1.5 to 0 eV": 0.54, "−0.3 to 0 eV": 0.51, "0 to 0.3 eV": 0.41, "0 to 1.5 eV": 0.45}, "shares_at_the_fermi_level_percent": {"Ge 4p": 27, "Pd 4d": 24, "Sc 3d": 23, "Zr 4d": 20, "Ge 4s": 1, "the rest": 5}, "states_at_the_fermi_level_per_eV_per_atom_of_its_element": {"Sc 3d": 0.75, "Zr 4d": 1.31, "Pd 4d": 0.4, "Ge 4s": 0.02, "Ge 4p": 0.44}}, "structure": {"cell": {"a": 4.003, "b": 6.941, "c": 13.458}, "sites": [["Sc", "4i", 0, 0, 0.3766], ["Zr", "2b", 0, 0.5, 0.5], ["Pd", "8l", 0, 0.2032, 0.1753], ["Ge", "4g", 0, 0.3059, 0], ["Ge", "4j", 0.5, 0, 0.2169]], "relaxed_in": "r²SCAN", "starting_structure": "a calculated one from the Open Quantum Materials Database"}, "ground_state": {"method": "r²SCAN", "program": "our DFT code", "energy_above_hull_meV_per_atom": 24, "magnetic_order": "none"}, "notes_on_the_results": {"notes": ["Within 1.5 eV of the Fermi level the density of states, per eV and atom and averaged over about 0.1 eV, is highest (0.75) at +1.30 eV. Within 1.5 eV of the Fermi level it is lowest (0.24) at +0.30 eV."]}, "run_times": {"this_property": ["Our DFT code, r²SCAN single point with density of states (11 atoms, 9×9×9 k-mesh, 17×17×17 k-mesh for the density of states): 71 s on 16 vCPUs (AMD EPYC)."]}}